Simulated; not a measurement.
{"formula": "ScSb2S4Br", "space_group": "C2/m", "property": "relaxed structure and formation energy", "method": {"name": "r²SCAN+rVV10", "program": "dft", "known_error": "On layered crystals in our tests, it missed measured formation enthalpies by 0.08 eV per atom and volumes by 1.9% on average. Its competing phases and elements may have used any of our builds. Put on one zero, their energies agreed within 0.13 meV per atom in nine of ten, but about one magnetic run in fifty ended in another state."}, "notes": ["A learned potential took the relaxation's first steps, and DFT finished it. No distortion of lower symmetry was looked for, except any that an order of spins or orbitals brings, so the crystal may be unstable against one.", "The values with spin–orbit coupling rest on a further run, with no atom moved. All the others leave it out.", "The hull is built from a list of measured and predicted phases of these elements, in the same method. Most of those were relaxed by a learned potential and then loosely by DFT, which in a few left the potential's cell as it was.", "In our tests the cohesive energies of 22 transition metals missed by 0.4 eV per atom on average, and a compound carries its elements' errors in proportion.", "A label such as Sb1 counts that element's sites, in the structure's order.", "Our list of phases has no other structure of this formula, so none was compared.", "The gap in r²SCAN+rVV10 is typically 20 to 30% too narrow, by our tests."], "values": {"formation_energy_eV_per_atom": -0.993, "energy_above_hull_meV_per_atom": 0, "cohesive_energy_eV_per_atom": 3.94, "band_gap_eV": 1.81, "gap_is_direct": false, "least_direct_gap_eV": 1.88, "density_g_per_cm3": 4.16, "volume_Å3_per_atom": 24.76, "magnetic_order": "none", "formation_energy_with_spin_orbit_eV_per_atom": -0.986, "band_gap_with_spin_orbit_eV": 1.76, "least_direct_gap_with_spin_orbit_eV": 1.82, "dimensions_of_bonding": 2, "is_polar": false, "nearest_neighbours_Å": {"Sb–S": 2.47, "Sc–S": 2.51, "Sc–Br": 2.74}, "neighbours": {"Sc": "4 S (1 at 2.51, 2 at 2.53 and 1 at 2.63 Å) and 2 Br at 2.74 Å [ScS₄Br₂ octahedron, angles 87 to 98°]", "Sb1": "5 S (1 at 2.47, 2 at 2.66 and 2 at 2.86 Å)", "Sb2": "5 S (1 at 2.48, 2 at 2.56 and 2 at 3.07 Å) [SbS₃ trigonal pyramid]", "S1": "2 Sb at 2.56 Å and 1 Sc at 2.63 Å", "S2": "5 Sb (1 at 2.47, 2 at 2.86 and 2 at 3.07 Å)", "S3": "3 Sc (1 at 2.51 and 2 at 2.53 Å)", "S4": "3 Sb (1 at 2.48 and 2 at 2.66 Å)", "Br": "2 Sc at 2.74 Å (88° apart)"}, "shortest_distances_of_other_pairs_Å": {"Sc–Sc": 3.59, "Sb–Sb": 3.82}, "lowest_mixture_of_other_formulas": [{"formula": "Sb2S3", "space_group": "Pnma", "share_of_atoms": 0.625, "formation_energy_eV_per_atom": -0.319, "structure_is_from": "the Materials Project"}, {"formula": "ScSBr", "space_group": "Pmmn", "share_of_atoms": 0.375, "formation_energy_eV_per_atom": -2.107, "structure_is_by_analogy": true}], "energy_above_that_mixture_meV_per_atom": -3}, "structure": {"cell": {"a": 20.238, "b": 3.82, "c": 11.735, "beta": 119.15}, "sites": [["Sc", "4i", 0.1646, 0, 0.4417], ["Sb", "4i", 0.206, 0, 0.0986], ["Sb", "4i", 0.454, 0, 0.2141], ["S", "4i", 0.0385, 0, 0.2162], ["S", "4i", 0.181, 0, 0.8704], ["S", "4i", 0.2913, 0, 0.6457], ["S", "4i", 0.3983, 0, 0.9735], ["Br", "4i", 0.3931, 0, 0.4637]], "relaxed_in": "r²SCAN+rVV10", "before_relaxation": {"source": "a guess, made by putting other elements into another crystal's structure, and relaxing or resizing it with learned potentials", "space_group": "C2/m", "cell": {"a": 20.53, "b": 3.848, "c": 11.93, "beta": 119.47}, "sites": [["Sc", "4i", 0.1652, 0, 0.4415], ["Sb", "4i", 0.2076, 0, 0.0965], ["Sb", "4i", 0.4553, 0, 0.2117], ["S", "4i", 0.0384, 0, 0.2155], ["S", "4i", 0.1825, 0, 0.8716], ["S", "4i", 0.291, 0, 0.6434], ["S", "4i", 0.3963, 0, 0.9743], ["Br", "4i", 0.393, 0, 0.4678]]}}, "notes_on_the_results": {"notes": ["Through its 4 S and 2 Br, Sc shares edges with 4 Sc, and corners with 2 Sb. Through its 5 S, Sb1 shares edges with 7 Sb, and corners with 2 Sb (Sb–S–Sb 170°). Through its 5 S, Sb2 shares edges with 5 Sb, and corners with 2 Sc and 2 Sb (Sb–S–Sb 170°).", "The strongest bonds, judged by their lengths, form layers, and the shortest contact between those is S–S at 3.37 Å.", "The formation energy is relative to hcp Sc (ferromagnetic in r²SCAN+rVV10, unlike the real metal; the moments lower that metal by about 40 meV per Sc atom), rhombohedral Sb, orthorhombic S₈ and solid Br₂.", "The relaxed crystal is itself among the listed phases, one built by analogy with a form of InSb₂S₄Br.", "No moments survive from a start with parallel spins.", "The band gap is indirect, from a point near k = (0.11, 0, 0.22) to the zone-boundary point k = (1, 0, 0). At their nearest, the two edges' k-points lie 0.28 Å⁻¹ apart. The least direct gap lies at a point near k = (0.62, 0, 0.3). Here k is in the reciprocal axes of the conventional cell."]}, "run_times": {"relaxation_and_ground_state": ["The learned potential PET-MAD, first guess at the structure, which DFT may not use (16 atoms): 10 s on 4 vCPUs (Intel Xeon).", "r²SCAN+rVV10 single point, 2 runs (16 atoms, 24 k-points): 14 s and 26 s (spin-polarised) on 4 vCPUs (Intel Xeon).", "r²SCAN+rVV10 relaxation, 2 runs (16 atoms): 10 s (120 k-points, 2 steps) and 20 s (24 k-points, 9 steps) on 16 vCPUs.", "r²SCAN+rVV10 single point with band energies, 2 runs (16 atoms, 24 k-points): 9 s (bands at 27 k-points) and 16 s (bands at 63 k-points) on 16 vCPUs (Intel Xeon).", "r²SCAN+rVV10 single point with band energies, 2 runs (16 atoms, 24 k-points, bands at 11 k-points): 20 s each on 4 vCPUs (Intel Xeon).", "r²SCAN+rVV10+SOC single point with band energies (16 atoms, 24 k-points, bands at 11 k-points): 15 s on 16 vCPUs (Intel Xeon).", "Together these used 25 vCPU-minutes."]}}